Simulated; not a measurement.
{"material": "amorphous SiO₂/largely crystalline HfO₂ with an oxide layer of 75% V and 25% Ge", "family": "dipole layers between amorphous silica and largely crystalline hafnia", "design": {"dopant": "Ge", "codopant": "V", "share": 75}, "added_cations_1e14_per_cm2": {"Ge": 1.81, "V": 5.44}, "method": "Learned potentials made this structure. NEP89 quenched the two films, and PET-MAD relaxed them, and then, with every mass set to 25 u, melted the middle of the stack at 5000 K, held it at 3200 K for 4.5 ps, cooled it to 1400 K in 9 ps and then to 100 K, and relaxed it. r²SCAN at 500 eV (PAW, Γ point, dipole correction) then relaxed it for up to 12 steps, towards 0.12 eV/Å. Atoms tagged 0 stayed where the potentials put them, and those tagged 2 moved as one body. The undoped stacks' and crystalline oxides' values were calculated beforehand in the DFT code, with the same PAW files. A threshold shift is the vacuum step of a blank, which is the same stack with a layer of HfO₂, less this stack's.", "check_against_measurements": "This method missed its check: for six elements, differences between mean shifts were 0.32 V off, where 0.25 was allowed and predicting no change gives 0.44. That supports a large change's direction, and not its size. The other quantities are unchecked. No measured shift was compared for Ge. No measured shift was compared for V.", "limits": "There is no silicon channel, gate metal or fixed charge, and the layer was put at the interface by hand. The potentials have no explicit long-range electrostatics. PET-MAD's energies favour large dipoles more than r²SCAN's do, so it probably exaggerates differences between layers. The slab's free faces can set its gap. The melt's height is fixed by an assumed volume for each oxide, which the added thickness mostly repeats.", "note": "This is one small glass. Its step scatters from glass to glass by 0.6 to 1.2 V, depending on the layer, so only the mean of many is a prediction. A state's shares are as the DFT code divides it among the atoms, and another division would give other shares.", "zero_of_the_shifts": "The blank only adds HfO₂ to HfO₂, which should shift nothing, yet its vacuum step lies 0.26 ± 0.05 V from that of the stack with no layer, for an unknown cause. So the zero of these shifts is unsure by about that much, and those from the blank were mostly more negative than the measured ones.", "threshold_shift_of_all_cells_V": {"mean": -0.283, "standard_error": 0.065, "cells": 126, "mean_from_the_stack_with_no_layer": -0.012}, "r2SCAN": {"vacuum_step_hafnia_less_silica_eV": -1.118, "slab_gap_eV": 1.978, "highest_filled_state_shares": {"Si": 0.0, "O": 0.96, "Hf": 0.04, "Ge": 0.0, "V": 0.0}, "lowest_empty_state_shares": {"Si": 0.01, "O": 0.25, "Hf": 0.01, "Ge": 0.0, "V": 0.73}, "threshold_shift_V": -0.799, "largest_force_left_eV_per_angstrom": 1.087, "dopants": {"Ge": {"effective_coordination_number": 3.97, "oxygen_bond_angstrom": 1.751, "share_of_its_oxygens_on_Si": 0.5, "share_of_its_oxygens_on_Hf": 0.38}, "V": {"effective_coordination_number": 3.85, "oxygen_bond_angstrom": 1.718, "share_of_its_oxygens_on_Si": 0.27, "share_of_its_oxygens_on_Hf": 0.45}}, "Si_O_Si_bridges": 43, "oxygens_on_one_Si": 10, "O_O_bonds": 0}, "structure_from_the_learned_potentials": {"cell_angstrom": [10.5, 10.5, 30.0], "elements": "Si Si O O Si O Si O O O O O Si O O O Si O O O O Si O O Si O O O O O Si O O O O O O Si O O Si O O O Si O O O O O O Si O Si O O O Si O Si Si O Si Si Si Si Si O Si O Si O O O O Hf O Hf O O Hf O O Hf Hf Hf O Hf Hf O Hf O O O O O O O O Hf Hf O O O Hf Hf O Hf O O O O O Hf O O Hf Hf O O O Hf O O O O O Hf O O O Hf Hf O O O O Hf Hf Hf O O O O O O O O O Ge O O O V O Ge O O O O O O O V V O V O V V O", "tags": "111011001010100101001111001110011000111011100111001000000111101000000110222122221111121121111222212122212212221121122211112111211122212211212121111111111111111111111111111", "positions_angstrom": [[9.199, 4.406, 14.026], [0.785, 3.923, 11.786], [9.746, 7.652, 10.032], [8.092, 8.083, 7.882], [0.099, 2.571, 9.213], [3.616, 8.536, 15.841], [3.524, 4.917, 7.907], [3.116, 3.634, 6.963], [3.116, 0.848, 10.76], [4.098, 6.416, 5.416], [1.469, 2.472, 12.004], [0.769, 2.7, 5.986], [2.101, 0.998, 11.973], [2.774, 8.664, 6.385], [2.64, 6.227, 7.548], [7.646, 1.647, 9.815], [5.498, 5.743, 6.048], [10.499, 3.736, 10.365], [1.29, 6.825, 5.46], [4.812, 10.078, 5.98], [5.077, 9.624, 10.389], [3.176, 5.457, 10.827], [0.084, 4.371, 13.186], [0.577, 10.274, 14.608], [6.309, 0.128, 6.174], [5.06, 5.32, 7.554], [7.753, 7.074, 11.37], [1.781, 5.15, 11.537], [3.335, 4.595, 9.465], [6.863, 2.955, 7.617], [2.055, 2.389, 6.943], [5.109, 1.671, 9.36], [1.038, 10.247, 11.903], [10.346, 6.828, 7.801], [1.585, 2.335, 8.501], [8.13, 5.674, 8.895], [8.21, 3.724, 12.95], [8.664, 0.809, 10.729], [6.157, 5.225, 13.553], [6.619, 6.899, 5.992], [7.378, 2.344, 13.051], [10.092, 1.221, 10.021], [5.766, 6.972, 9.888], [3.594, 10.123, 8.415], [2.75, 7.057, 6.154], [9.7, 8.329, 12.682], [6.683, 4.695, 10.897], [8.426, 9.71, 10.787], [6.418, 1.572, 5.414], [9.166, 7.465, 5.56], [8.294, 1.269, 12.25], [3.431, 10.082, 6.808], [10.021, 4.987, 6.049], [7.791, 7.989, 6.274], [2.642, 0.963, 6.444], [6.151, 4.342, 5.44], [6.517, 0.387, 7.759], [8.9, 8.234, 11.277], [1.876, 8.177, 13.583], [4.232, 0.346, 9.713], [5.763, 4.384, 12.205], [9.66, 3.036, 7.97], [7.089, 6.075, 10.208], [9.029, 7.041, 8.721], [10.364, 6.546, 6.19], [6.956, 3.012, 5.984], [6.589, 1.735, 8.644], [8.534, 3.008, 5.587], [9.867, 3.431, 6.395], [2.743, 0.802, 13.462], [7.938, 2.477, 15.953], [7.341, 9.453, 5.721], [6.068, 7.318, 24.579], [8.461, 9.067, 22.572], [3.261, 0.317, 24.527], [2.667, 6.672, 16.516], [5.74, 2.068, 22.768], [9.878, 0.314, 23.057], [6.068, 0.318, 24.58], [3.211, 9.068, 22.57], [0.725, 7.45, 19.144], [6.316, 2.141, 19.264], [9.577, 3.763, 21.002], [3.227, 2.168, 20.366], [0.35, 3.634, 19.429], [7.212, 9.067, 24.157], [1.295, 1.787, 19.947], [8.114, 1.979, 20.482], [4.626, 7.318, 23.053], [0.814, 3.514, 17.476], [3.317, 8.815, 20.539], [1.826, 9.674, 19.415], [7.009, 0.222, 20.695], [5.74, 5.567, 22.767], [3.21, 2.068, 22.57], [0.819, 0.314, 24.583], [3.21, 5.571, 22.571], [1.582, 8.178, 17.325], [8.509, 3.818, 24.531], [8.552, 5.79, 20.462], [1.964, 5.564, 24.158], [6.068, 3.818, 24.581], [0.489, 9.066, 22.77], [3.75, 1.232, 18.627], [7.213, 5.567, 24.158], [1.964, 2.065, 24.158], [4.964, 4.845, 18.628], [7.213, 2.066, 24.158], [0.818, 3.815, 24.586], [3.259, 3.817, 24.526], [6.002, 7.823, 14.524], [4.53, 7.229, 20.919], [8.46, 2.068, 22.573], [2.865, 9.93, 17.507], [9.417, 2.077, 18.951], [3.26, 7.318, 24.529], [9.876, 7.315, 23.058], [4.627, 3.818, 23.054], [4.256, 0.295, 20.917], [6.947, 3.323, 16.913], [3.778, 6.357, 14.612], [3.649, 5.504, 20.125], [0.488, 5.565, 22.771], [1.033, 5.684, 15.786], [2.639, 6.184, 18.424], [9.785, 7.443, 20.948], [0.488, 2.066, 22.773], [5.569, 0.222, 19.124], [4.467, 3.727, 20.948], [2.009, 7.274, 20.598], [0.82, 7.315, 24.582], [1.965, 9.064, 24.157], [9.876, 3.815, 23.059], [9.838, 9.012, 18.932], [8.51, 7.318, 24.532], [8.51, 0.316, 24.53], [7.571, 4.219, 19.619], [8.322, 9.03, 20.38], [4.628, 0.319, 23.055], [0.174, 0.403, 18.934], [5.739, 9.068, 22.767], [9.555, 0.347, 20.863], [8.46, 5.569, 22.573], [7.372, 9.667, 18.574], [2.15, 4.087, 20.134], [3.107, 4.432, 16.409], [7.168, 1.955, 14.596], [4.284, 4.9, 11.865], [8.458, 1.085, 16.613], [4.676, 7.996, 10.853], [3.287, 0.714, 15.899], [7.36, 7.283, 20.146], [3.229, 7.06, 10.533], [6.943, 6.296, 14.712], [8.669, 5.908, 14.371], [6.293, 3.768, 18.494], [5.922, 2.774, 12.437], [7.798, 8.88, 15.937], [5.764, 0.117, 16.94], [4.312, 9.094, 18.77], [4.444, 8.253, 12.577], [6.598, 5.821, 16.165], [1.136, 0.495, 17.166], [0.661, 9.178, 13.259], [4.289, 7.88, 14.31], [9.149, 3.471, 15.381], [1.556, 4.06, 16.082], [10.178, 5.659, 19.112], [1.923, 0.971, 15.032], [7.398, 10.124, 16.869], [1.461, 2.613, 14.971]]}, "structure_after_r2SCAN": {"cell_angstrom": [10.5, 10.5, 30.0], "elements": "Si Si O O Si O Si O O O O O Si O O O Si O O O O Si O O Si O O O O O Si O O O O O O Si O O Si O O O Si O O O O O O Si O Si O O O Si O Si Si O Si Si Si Si Si O Si O Si O O O O Hf O Hf O O Hf O O Hf Hf Hf O Hf Hf O Hf O O O O O O O O Hf Hf O O O Hf Hf O Hf O O O O O Hf O O Hf Hf O O O Hf O O O O O Hf O O O Hf Hf O O O O Hf Hf Hf O O O O O O O O O Ge O O O V O Ge O O O O O O O V V O V O V V O", "tags": "111011001010100101001111001110011000111011100111001000000111101000000110222122221111121121111222212122212212221121122211112111211122212211212121111111111111111111111111111", "positions_angstrom": [[9.517, 4.0, 14.07], [1.021, 3.765, 11.802], [9.78, 7.568, 10.05], [8.092, 8.083, 7.882], [0.104, 2.498, 9.198], [4.661, 8.214, 15.755], [3.524, 4.917, 7.907], [3.116, 3.634, 6.963], [3.196, 0.608, 10.787], [4.098, 6.416, 5.416], [1.814, 2.384, 12.07], [0.769, 2.7, 5.986], [2.257, 0.834, 12.051], [2.774, 8.664, 6.385], [2.64, 6.227, 7.548], [7.648, 1.579, 9.811], [5.498, 5.743, 6.048], [10.618, 3.54, 10.457], [1.29, 6.825, 5.46], [4.812, 10.078, 5.98], [5.249, 9.548, 10.199], [3.363, 5.362, 10.883], [0.344, 4.218, 13.204], [1.028, 9.918, 14.747], [6.309, 0.128, 6.174], [5.06, 5.32, 7.554], [7.819, 6.972, 11.416], [1.947, 5.036, 11.524], [3.447, 4.585, 9.467], [6.863, 2.955, 7.617], [2.055, 2.389, 6.943], [5.114, 1.664, 9.367], [0.968, 10.322, 11.997], [10.346, 6.828, 7.801], [1.585, 2.335, 8.501], [8.13, 5.674, 8.895], [8.468, 3.454, 12.976], [8.701, 0.661, 10.618], [6.421, 4.869, 13.622], [6.619, 6.899, 5.992], [7.594, 2.096, 13.035], [10.091, 1.086, 9.862], [5.861, 6.847, 9.899], [3.594, 10.123, 8.415], [2.75, 7.057, 6.154], [9.689, 8.357, 12.695], [6.861, 4.564, 10.936], [8.412, 9.575, 10.662], [6.418, 1.572, 5.414], [9.166, 7.465, 5.56], [8.462, 1.053, 12.171], [3.431, 10.082, 6.808], [10.021, 4.987, 6.049], [7.791, 7.989, 6.274], [2.642, 0.963, 6.444], [6.151, 4.342, 5.44], [6.517, 0.387, 7.759], [8.936, 8.166, 11.291], [1.92, 8.005, 13.147], [4.306, 0.284, 9.692], [5.945, 4.156, 12.213], [9.66, 3.036, 7.97], [7.18, 5.974, 10.255], [9.029, 7.041, 8.721], [10.364, 6.546, 6.19], [6.956, 3.012, 5.984], [6.589, 1.735, 8.644], [8.534, 3.008, 5.587], [9.867, 3.431, 6.395], [3.026, 0.415, 13.417], [8.475, 1.936, 15.822], [7.341, 9.453, 5.721], [7.23, 6.659, 24.48], [9.622, 8.408, 22.473], [4.422, -0.342, 24.428], [3.909, 6.166, 16.473], [6.901, 1.409, 22.67], [11.039, -0.345, 22.959], [7.229, -0.341, 24.481], [4.372, 8.41, 22.471], [1.854, 6.769, 18.979], [7.414, 1.494, 19.228], [10.683, 3.099, 20.896], [4.306, 1.562, 20.334], [1.486, 2.986, 19.327], [8.373, 8.408, 24.058], [2.402, 1.165, 19.855], [9.265, 1.357, 20.376], [5.788, 6.659, 22.954], [2.29, 2.977, 17.501], [4.406, 8.184, 20.435], [2.958, 9.118, 19.331], [8.169, -0.454, 20.6], [6.901, 4.908, 22.668], [4.372, 1.41, 22.472], [1.98, -0.345, 24.484], [4.372, 4.912, 22.472], [2.798, 7.626, 17.283], [9.67, 3.16, 24.433], [9.692, 5.139, 20.368], [3.125, 4.906, 24.059], [7.229, 3.16, 24.482], [1.65, 8.407, 22.671], [4.85, 0.654, 18.565], [8.374, 4.908, 24.059], [3.125, 1.406, 24.059], [5.972, 4.273, 18.629], [8.374, 1.408, 24.059], [1.98, 3.157, 24.487], [4.42, 3.158, 24.427], [6.692, 7.462, 13.996], [5.63, 6.604, 20.823], [9.622, 1.41, 22.474], [4.054, 9.532, 17.405], [10.53, 1.441, 18.809], [4.422, 6.659, 24.43], [11.037, 6.656, 22.959], [5.788, 3.16, 22.955], [5.391, -0.345, 20.83], [7.696, 2.855, 16.891], [4.215, 6.29, 14.216], [4.673, 4.895, 20.105], [1.65, 4.907, 22.672], [2.111, 5.228, 15.923], [3.696, 5.518, 18.33], [10.913, 6.781, 20.853], [1.649, 1.407, 22.674], [6.671, -0.411, 19.116], [5.592, 3.088, 20.855], [3.109, 6.632, 20.468], [1.981, 6.656, 24.484], [3.126, 8.405, 24.058], [11.037, 3.156, 22.96], [10.955, 8.34, 18.826], [9.671, 6.659, 24.433], [9.671, -0.343, 24.431], [8.62, 3.578, 19.592], [9.454, 8.361, 20.268], [5.789, -0.34, 22.956], [1.285, -0.266, 18.907], [6.9, 8.409, 22.668], [10.7, -0.3, 20.75], [9.622, 4.911, 22.474], [8.466, 9.107, 18.381], [3.209, 3.452, 20.206], [4.284, 3.963, 15.981], [7.482, 1.603, 14.564], [4.475, 4.699, 11.87], [9.054, 0.511, 16.321], [4.854, 7.972, 10.806], [4.076, 0.285, 15.686], [8.503, 6.639, 20.007], [3.42, 6.981, 10.709], [7.208, 5.935, 14.749], [8.896, 5.374, 14.726], [7.257, 3.158, 18.557], [6.136, 2.556, 12.443], [8.447, 8.21, 15.744], [6.542, -0.547, 16.905], [5.403, 8.489, 18.688], [4.796, 8.462, 12.51], [6.351, 5.856, 16.159], [2.134, -0.071, 17.051], [0.754, 9.068, 13.25], [4.95, 7.74, 14.105], [9.685, 2.885, 15.236], [2.68, 3.613, 15.993], [11.275, 4.988, 19.001], [2.514, 0.514, 15.152], [8.171, 9.477, 16.69], [2.1, 2.182, 15.019]]}, "run_times": ["melt and quench of 2 cells with the learned potential PET-MAD, 64 runs (171 atoms): 2,425 to 5,981 s each on 4 vCPUs (AMD EPYC, Intel Xeon).", "r²SCAN relaxation, 128 runs (171 atoms): 120 to 1,253 s each on 16 vCPUs (AMD EPYC, Intel Xeon).", "HSE06 single point, 4 runs (171 atoms): 640 to 1,909 s each on 16 vCPUs (AMD EPYC, Intel Xeon)."]}